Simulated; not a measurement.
{"formula": "VPd3", "space_group": "P6_3/mmc", "property": "relaxed structure and formation energy", "method": {"name": "r²SCAN", "program": "dft", "known_error": "On magnetic metals in our tests, it missed measured formation enthalpies by 0.08 eV per atom and volumes by 2% on average. Its competing phases and elements may have used any of our builds. Put on one zero, their energies agreed within 0.13 meV per atom in nine of ten, but about one magnetic run in fifty ended in another state."}, "notes": ["A learned potential took the relaxation's first steps, and DFT finished it. No distortion of lower symmetry was looked for, except any that an order of spins or orbitals brings, so the crystal may be unstable against one.", "The hull is built from a list of measured and predicted phases of these elements, in the same method. Most of those were relaxed by a learned potential and then loosely by DFT, which in a few left the potential's cell as it was.", "In our tests the cohesive energies of 22 transition metals missed by 0.4 eV per atom on average, and a compound carries its elements' errors in proportion.", "The states at the Fermi level are averaged over about 0.1 eV.", "The formation energy is relative to bcc V and fcc Pd (ferromagnetic in r²SCAN, unlike the real metal; the moments lower that metal by about 10 meV per Pd atom).", "r²SCAN can give a metal moments that are too large, or that the real one lacks, and can choose the wrong order."], "values": {"formation_energy_eV_per_atom": -0.283, "energy_above_hull_meV_per_atom": 0, "cohesive_energy_eV_per_atom": 4.53, "band_gap_eV": 0.0, "states_at_fermi_level_per_eV_per_atom": 0.72, "unenhanced_sommerfeld_coefficient_mJ_per_K2_per_mol_of_atoms": 1.69, "density_g_per_cm3": 10.58, "volume_Å3_per_atom": 14.53, "magnetic_order": "antiferromagnetic", "kind_of_order_is_decided_in_this_method": true, "net_moment_μB_per_formula_unit": 0.0, "dimensions_of_bonding": 3, "is_polar": false, "nearest_neighbours_Å": {"Pd–Pd": 2.7, "V–Pd": 2.73}, "neighbours": {"V": "12 Pd (6 at 2.73 and 6 at 2.74 Å) [anticuboctahedron]", "Pd": "8 Pd (2 at 2.70, 4 at 2.75 and 2 at 2.77 Å) and 4 V (2 at 2.73 and 2 at 2.74 Å) [anticuboctahedron]"}, "shortest_distances_of_other_pairs_Å": {"V–V": 3.87}, "lowest_mixture_of_other_formulas": [{"formula": "VPd5", "space_group": "Cmmm", "share_of_atoms": 0.5, "formation_energy_eV_per_atom": -0.224, "structure_is_from": "Alexandria"}, {"formula": "VPd2", "space_group": "Immm", "share_of_atoms": 0.5, "formation_energy_eV_per_atom": -0.314, "structure_is_from": "the Materials Project"}], "energy_above_that_mixture_meV_per_atom": -14}, "measured": ["Measured on VPd3 (I4/mmm): volume 14.34 Å³/atom (diffraction)."], "structure": {"cell": {"a": 5.474, "c": 4.478}, "sites": [["V", "2c", "1/3", "2/3", 0.25], ["Pd", "6h", 0.8313, 0.6626, 0.25]], "relaxed_in": "r²SCAN", "before_relaxation": {"source": "a calculated one from the Materials Project", "space_group": "P6_3/mmc", "cell": {"a": 5.482, "c": 4.463}, "sites": [["V", "2c", "1/3", "2/3", 0.25], ["Pd", "6h", 0.8309, 0.6618, 0.25]]}}, "notes_on_the_results": {"notes": ["Another structure of this formula, a measured one (COD 2311010) in space group I4/mmm, lies 5 meV per atom above the crystal, which counts as a tie, and has nearly the same volume."]}, "run_times": {"relaxation_and_ground_state": ["The learned potential PET-OMat, first guess at the structure, which DFT may not use (8 atoms): 10 s on 4 vCPUs (AMD EPYC).", "r²SCAN single point, 7 runs (8 atoms): from 7 s (392 k-points, light settings) to 39 s (891 k-points, spin-polarised) on 4 vCPUs, summing to 2.1 min.", "r²SCAN single point, 4 runs (16 atoms, spin-polarised, light settings): from 12 s (196 k-points) to 18 s (192 k-points) on 16 vCPUs (AMD EPYC), summing to 64 s.", "r²SCAN relaxation, 2 runs (8 atoms, 441 k-points, spin-polarised): 11 s (4 steps) and 18 s (5 steps) on 16 vCPUs (AMD EPYC).", "r²SCAN single point with band energies (8 atoms, 891 k-points, bands at 166 k-points, spin-polarised): 19 s on 16 vCPUs (AMD EPYC).", "Together these used 39 vCPU-minutes."]}}